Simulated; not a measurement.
{"what": "The passage of one Ga atom through monolayer 1H-MoS₂ with Nb in place of one Mo.", "series": ["Metals through monolayer 1H-MoS₂ with Nb in place of one Mo (the metal changes)", "Ga through openings in monolayer 1H-MoS₂ (the opening changes)"], "method": "Plane-wave PAW DFT in our DFT code, with a smooth cutoff about 450 eV, Gaussian smearing of 0.01 eV, a dipole correction and a search for lower electronic states at each minimum and top. Structures, and every value that names no other method, are from r²SCAN+rVV10 on Γ alone, at its own lattice constant. The values of HSE06+rVV10, rev-vdW-DF2, RPBE are single points at those structures, and not their own minima or saddles. HSE06's rVV10 has our DFT code's own fitted damping. RPBE has no dispersion. Each value under energies includes the change that r²SCAN+rVV10 gave on a Γ-centred 3×3 k-mesh. The periodic cell is neutral, with one guest, and the sheet free-standing, with no substrate, metal film or field. Energies are static, with no zero-point or thermal terms, and with collinear spin and no spin–orbit coupling.", "search": "The learned potential PET-MAD-S 1.6 proposed the structures: it dropped the atom on up to ten spots of each face (or of one, where they're alike) and put it at 16 random places in the sheet, all within 2.4 Å of the defect's middle, and relaxed 12 ways through, of which 3 had their minima relaxed in DFT. The minima and tops given here were then relaxed in r²SCAN+rVV10, with every atom free and the cell fixed, the tops by a climbing elastic band. The atom was also dropped into the widest channel in r²SCAN+rVV10 itself. The path is the lowest over all those hops, which may be joined through copies by symmetry. Hops that looked far lower than the highest weren't climbed. No path was tried on which the atom stays behind in place of one of the sheet's, so a lower route may exist. The landings and the path were chosen on the coarser k-mesh. In choosing the deepest minimum, one more within 0.15 eV of the lowest was also compared on the finer one.", "lab_check": "The barriers are unchecked, as we found no measured one for a metal's passage through a known opening. Against related measurements, mostly on supported sheets or bulk crystals, r²SCAN+rVV10 missed two of our marks. Taking a top under the free atom's energy plus 0.3 eV as passable, it gave 4 of 5 reported outcomes (3 of them inferred with DFT's help), but not the only one that was blocked, Au at bilayer silica. For K on graphene it gave a binding 46% (0.46 eV) stronger, and a height just over 7% lower, than those on graphite, against marks of 25% and 7%. It met our marks on 6 bond lengths in graphene's holes (1.2% off on average; 4 are EXAFS fits of N-doped carbon powders) and on adatoms' sites and magnetism (5 of 6 right, but not Co's site).", "known_errors": "The search can miss a lower path or minimum. A second one, with other random starts and twice the effort, moved 5 of 58 random cases' barriers by over 0.1 eV: one down by 0.4 eV (53%), and four up by 8 to 14%. Another learned potential led DFT to a barrier over 0.1 eV lower in 2 of 27 (by 4 to 5%), and to such a deeper minimum in 1 of 28 (by 7% of its binding). Cells about twice as large moved 10 barriers by 0.05 eV on average (1.5% of their mean, but 45% of the smallest), and their binding energies by up to 7%, though the cases that depend most on the k-mesh weren't among them. In 4 cases VASP, on the same structures, differed by up to 0.02 eV in the barrier (at most 8%) and up to 0.13 eV in the binding energy (29% of that one).", "definitions": "A minimum counts if the guest has pulled none of the sheet's atoms from its place and lies within 3.2 Å of the defect's axis, or else only where no other was found. A landing is the lowest such one that an atom dropped from that side relaxed into, which can lie within the sheet, or at which the proposed paths stopped at over 2.1 Å from the middle on that side, if the way from there has the same top. A barrier is the path's top over that landing, so it leaves out the energy to get away again afterwards. The binding energy is the free atom's and the empty sheet's, less that of the deepest minimum that counts, which needn't lie on the path. A height is over the sheet's middle plane, as that lies about the atom. The solid metal is α-Ga.", "empty_sheet": {"cell": "Mo26S54Nb1", "unstrained_lattice_constant_A": 3.172, "faces_are_alike": true, "widest_straight_channel_radius_to_the_nuclei_A": 1.82, "cell_moment_muB": {"r²SCAN+rVV10": 1.0, "HSE06+rVV10": 1.0, "rev-vdW-DF2": 1.0, "RPBE": 1.0}, "highest_filled_and_lowest_empty_level_from_the_upper_vacuum_eV": {"r²SCAN+rVV10": [-6.12, -5.98], "HSE06+rVV10": [-6.37, -6.03]}, "about": "This is the lowest form that was found from starts near the plain cut. One whose atoms have hopped to other sites could be lower.", "largest_move_as_the_opening_relaxed_A": 0.05}, "free_atom_moment_muB": {"r²SCAN+rVV10": 1.0, "HSE06+rVV10": 1.0, "rev-vdW-DF2": 1.0, "RPBE": 1.0}, "energies": {"barrier_from_above_eV": {"r²SCAN+rVV10": 6.16, "HSE06+rVV10": 5.93, "rev-vdW-DF2": 6.41, "RPBE": 6.61}, "binding_energy_eV": {"r²SCAN+rVV10": 3.33, "HSE06+rVV10": 3.53, "rev-vdW-DF2": 3.25, "RPBE": 2.74}, "top_over_the_free_atom_eV": {"r²SCAN+rVV10": 2.83, "HSE06+rVV10": 2.4, "rev-vdW-DF2": 3.16, "RPBE": 3.87}, "deepest_minimum_over_the_solid_metal_eV": {"r²SCAN+rVV10": -0.3}, "top_over_the_solid_metal_eV": {"r²SCAN+rVV10": 5.86}, "deepest_minimum_over_an_adatom_on_the_perfect_sheet_eV": {"r²SCAN+rVV10": -1.92, "HSE06+rVV10": -2.02, "rev-vdW-DF2": -1.94, "RPBE": -1.98}, "top_over_an_adatom_on_the_perfect_sheet_eV": {"r²SCAN+rVV10": 4.25, "HSE06+rVV10": 3.91, "rev-vdW-DF2": 4.48, "RPBE": 4.62}}, "agreement": {"barrier_from_above": "The 4 functionals span 0.68 eV (11% of r²SCAN+rVV10's value), and agree on the sign.", "binding_energy": "The 4 functionals span 0.79 eV (24% of r²SCAN+rVV10's value), and agree on the sign.", "top_over_the_free_atom": "The 4 functionals span 1.47 eV (52% of r²SCAN+rVV10's value), and agree on the sign."}, "rates": {"about": "log₁₀ of the passages a second of an atom at the upper landing, by Arrhenius's law with an assumed, and not calculated, attempt frequency of 10¹³ per second. It leaves out getting away on the far side, and the atom's leaving by easier ways.", "at_100_C": {"r²SCAN+rVV10": -70.2, "HSE06+rVV10": -67.1, "rev-vdW-DF2": -73.6, "RPBE": -76.3, "spread_in_decades": 9.2}, "at_400_C": {"r²SCAN+rVV10": -33.1, "HSE06+rVV10": -31.4, "rev-vdW-DF2": -35.0, "RPBE": -36.5, "spread_in_decades": 5.1}}, "landing_from_above": {"height_A": 3.4, "nearest_neighbours_A": {"S": [2.64, 2.64, 2.64], "Nb": [3.39]}, "guest_hirshfeld_moment_muB": 0.0, "guest_bader_charge_e": 0.67, "largest_move_of_a_sheet_atom_A": 0.04, "cell_moment_muB": {"r²SCAN+rVV10": 0.0, "HSE06+rVV10": 0.0, "rev-vdW-DF2": 0.0, "RPBE": 0.0}, "highest_filled_and_lowest_empty_level_from_the_upper_vacuum_eV": {"r²SCAN+rVV10": [-5.85, -4.11], "HSE06+rVV10": [-6.12, -3.96]}}, "top_of_the_path": {"height_A": -0.8, "nearest_neighbours_A": {"S": [2.12, 2.4, 2.45], "Mo": [2.37, 2.59, 2.95]}, "guest_hirshfeld_moment_muB": 0.06, "guest_bader_charge_e": 0.79, "sheet_bonds_opened": ["Mo–Nb from 3.20 to 4.56 Å", "Mo–S from 2.40 to 3.34 Å", "Mo–S from 2.40 to 4.34 Å"], "sheet_bonds_made": ["Mo–S from 3.96 to 2.69 Å", "Mo–S from 3.96 to 2.54 Å"], "largest_move_of_a_sheet_atom_A": 1.35, "cell_moment_muB": {"r²SCAN+rVV10": 0.0, "HSE06+rVV10": 0.0, "rev-vdW-DF2": 0.0, "RPBE": 0.0}, "highest_filled_and_lowest_empty_level_from_the_upper_vacuum_eV": {"r²SCAN+rVV10": [-5.61, -5.26], "HSE06+rVV10": [-5.94, -5.18]}, "energy_of_bending_the_sheet_alone_eV": 6.36}, "path": {"about": "From above to below, in r²SCAN+rVV10, without the finer mesh. Energies count from the landing from above, and the images' include the smearing's entropy.", "steps": [{"minimum_eV": 0.0, "height_A": 3.4, "nearest_neighbours_A": {"S": [2.64, 2.64, 2.64], "Nb": [3.39]}}, {"hop": "climbed", "top_eV": 6.11, "images_height_A": [3.4, 3.54, 3.56, 3.34, 2.46, 1.93, 1.42, 0.8, -0.0], "images_eV": [0.0, 0.28, 0.3, 0.17, 3.16, 3.2, 4.7, 6.16, 5.65], "images_cell_moment_muB": [0, 0, 0, 0, 0, 0, 0, 0, 0], "its_dips_relaxed": [{"minimum_eV": 0.13, "height_A": 3.43, "nearest_neighbours_A": {"S": [2.61, 2.66, 2.67]}}]}, {"minimum_eV": 5.65, "height_A": -0.0, "nearest_neighbours_A": {"S": [2.24, 2.24], "Mo": [2.37, 2.51, 2.82], "Nb": [2.95]}}, {"hop": "climbed", "top_eV": 6.11, "images_height_A": [-0.0, -0.8, -1.65, -2.04, -2.04, -2.65, -3.43, -3.5, -3.4], "images_eV": [5.65, 6.16, 3.92, 3.1, 3.1, 2.6, 0.13, 0.27, 0.0], "images_cell_moment_muB": [0, 0, 0, 0, 0, 0, 0, 0, 0], "its_dips_relaxed": [{"minimum_eV": 0.13, "height_A": -3.43, "nearest_neighbours_A": {"S": [2.61, 2.66, 2.67]}}]}, {"minimum_eV": 0.0, "height_A": -3.4, "nearest_neighbours_A": {"S": [2.64, 2.64, 2.64], "Nb": [3.39]}}], "crosses_this_far_from_the_axis_A": 2.9, "higher_paths_tops_eV": [6.62, 6.63]}, "structures": {"about": "Cartesian positions in Å, from r²SCAN+rVV10, of the guest and of 24 of the sheet's atoms about its way.", "cell": [[14.276, 8.242, 0.0], [-14.276, 8.242, 0.0], [0.0, 0.0, 17.0]], "empty": ["Mo 3.20 -0.01 0.00", "Mo -4.76 2.75 0.00", "S -3.17 1.83 1.55", "S -3.17 1.83 -1.55", "Nb 0.00 0.00 0.00", "S 1.63 -0.94 1.56", "S 1.63 -0.94 -1.56", "Mo -1.59 2.78 0.00", "S 0.00 1.88 1.56", "S 0.00 1.88 -1.56", "Mo -3.17 5.51 0.00", "S -1.59 4.60 1.55", "S -1.59 4.60 -1.55", "Mo 1.59 2.78 0.00", "S 3.17 1.83 1.55", "S 3.17 1.83 -1.55", "Mo 0.00 5.51 0.00", "S 1.59 4.60 1.55", "S 1.59 4.60 -1.55", "Mo -1.61 -2.77 0.00", "Mo 1.61 -2.77 0.00", "Mo -3.20 -0.01 0.00", "S -1.63 -0.94 1.56", "S -1.63 -0.94 -1.56"], "landing_from_above": ["Ga 0.00 0.00 3.42", "Mo 3.20 0.01 0.01", "Mo -4.77 2.75 0.00", "S -3.19 1.84 1.57", "S -3.17 1.83 -1.55", "Nb 0.00 0.00 0.02", "S 1.65 -0.95 1.60", "S 1.62 -0.93 -1.55", "Mo -1.61 2.77 0.01", "S 0.00 1.91 1.60", "S 0.00 1.86 -1.55", "Mo -3.18 5.50 -0.01", "S -1.60 4.60 1.56", "S -1.59 4.58 -1.56", "Mo 1.61 2.77 0.01", "S 3.19 1.84 1.57", "S 3.18 1.83 -1.55", "Mo 0.00 5.50 0.00", "S 1.60 4.60 1.56", "S 1.59 4.58 -1.56", "Mo -1.59 -2.78 0.01", "Mo 1.59 -2.78 0.01", "Mo -3.20 0.01 0.01", "S -1.65 -0.95 1.60", "S -1.61 -0.93 -1.55"], "top_of_the_path": ["Ga -0.71 2.89 -0.99", "Mo 3.28 -0.04 -0.07", "Mo -5.07 2.49 0.10", "S -3.34 1.72 1.64", "S -3.34 1.68 -1.53", "Nb 0.13 -0.08 -0.19", "S 1.66 -0.93 1.49", "S 1.78 -1.06 -1.67", "Mo -2.78 3.42 0.03", "S -0.05 1.85 1.13", "S 0.47 1.54 -2.14", "Mo -3.14 5.88 0.08", "S -1.54 4.76 1.55", "S -1.68 4.96 -1.69", "Mo 1.77 2.74 -0.24", "S 3.17 1.81 1.46", "S 3.40 1.77 -1.67", "Mo 0.08 5.58 -0.10", "S 1.60 4.52 1.41", "S 1.68 4.67 -1.70", "Mo -1.57 -2.76 -0.01", "Mo 1.65 -2.79 -0.02", "Mo -3.30 -0.12 0.01", "S -1.57 -0.88 1.48", "S -1.69 -0.97 -1.60"]}, "run_times": ["relaxation with r²SCAN+rVV10 in our DFT code (3 atoms): 6 s on 8 vCPUs (AMD EPYC).", "starting structures, relaxed by the learned potential PET-MAD-S 1.6 (81 atoms): 45 s on 4 vCPUs (AMD EPYC).", "r²SCAN+rVV10 relaxations in our DFT code, with searches for lower electronic states, 12 runs (81 to 82 atoms): 117 to 358 s each on 16 vCPUs (AMD EPYC, Intel Xeon).", "a search for resting places and paths, by the learned potential PET-MAD-S 1.6 (82 atoms): 946 s on 8 vCPUs (AMD EPYC).", "r²SCAN+rVV10 climbing elastic band in our DFT code, with a search for lower electronic states at its top, 4 runs (82 atoms): 591 to 1,592 s each on 16 vCPUs (AMD EPYC, Intel Xeon).", "single points in our DFT code, with searches for lower electronic states, by r²SCAN+rVV10, rev-vdW-DF2, RPBE, 5 runs (1 to 82 atoms): 396 to 1,209 s each on 16 vCPUs (AMD EPYC, AMD EPYC 9755, Intel Xeon).", "HSE06+rVV10 single point in our DFT code, started from r²SCAN+rVV10's, with searches for lower electronic states, 2 runs (82 atoms): 33 to 34 s each on one H100.", "single points in our DFT code, with searches for lower electronic states, by r²SCAN+rVV10 (81 atoms): 277 s on 16 vCPUs (Intel Xeon).", "HSE06+rVV10 single point in our DFT code, started from r²SCAN+rVV10's, with searches for lower electronic states, 2 runs (1 to 81 atoms): 32 to 78 s each on one H200.", "r²SCAN+rVV10 relaxation of the solid metal in our DFT code (4 atoms): 25 s on 8 vCPUs (AMD EPYC)."]}